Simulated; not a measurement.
{"material": "amorphous Si₂₄As₇Se₆₉", "family": "selector and phase-change alloys", "design": {"base": "Se", "second": "As", "second_percent": 7, "third": "Si", "third_percent": 24, "fourth": null, "fourth_percent": 0}, "nominal_atomic_percent": {"As": 7.0, "Se": 69.0, "Si": 24.0}, "method": "One cell of this glass, which learned potentials quenched from the melt and DFT then relaxed. One cell's values scatter about the glass's. The melts were cooled under a load, which was chosen to bring six trial glasses near their measured densities. So fast a quench leaves more disorder than a real glass has, and the composition may really crystallise or unmix. VASP then calculated the cells in r²SCAN+rVV10 at one k-point, without spin. A cell counts as relaxed if no force is over 0.15 eV/Å. A learned potential proposes how the ions follow a strain or a field, and directions in which it slides are pinned. That can leave one cell's modulus a fifth too high. The moduli are Voigt's averages, an upper bound. Neighbours are counted within 0.4 Å of the sum of their covalent radii but not across four-membered rings, and their means are over the atoms. The mean bond length averages each kind of bond's median. The formation energy is from the elements' crystals and molecules, whose runs had their own cutoff and k-meshes, with no correction. The electrons' responses are plain r²SCAN's. The spectrum is of independent electrons on a finer mesh, with the empty bands raised by HSE06's shift. Tauc's line is fitted where α is 100,000 to 400,000 per cm. The index is at 1550 nm, from that spectrum alone. The index leaves out the defects' absorption, below the Tauc gap or under 0.25 eV in r²SCAN. A nearly gapless cell's index can be a fifth from the others'.", "check_against_measurements": {"summary": "Against measurements on chalcogenide films and glasses, this method's mean error, and its root-mean-square error in a change, were: density 3% low and 4% (32 cases, and 1 with no value); Young's modulus 14% low and 20% (32 cases); index 7% high and 11% (18 cases); dielectric constant κ 4% high and 24% (8 cases, and 2 with no value); Tauc gap 22% low and 29% (27 cases). Over amorphous materials of all sorts, they were 1% high and 2% for 50 bond lengths, and 1% high and 13% for 53 coordination numbers. Between like materials the Tauc gap did no better than predicting no change. There were too few cases to judge dielectric constant κ. No formation energy or thermal conductivity was compared.", "properties": {"density": {"bar": "met", "least_change_taken_as_resolved": "10%"}, "Young's modulus": {"bar": "missed, with an error in a change of 20%, against a bar of 13% and 44% for predicting no change", "least_change_taken_as_resolved": "22%"}, "refractive index": {"bar": "missed, with an error in a change of 11%, against a bar of 3.5% and 22% for predicting no change", "least_change_taken_as_resolved": "13%"}, "mean bond length": {"bar": "missed, with an error in a change of 2.7% among films, against a bar of 2% and 22% for predicting no change", "least_change_taken_as_resolved": "4%"}, "mean coordination number": {"bar": "missed, with an error in a change of 13% (15% among films), against a bar of 10% and 69% for predicting no change", "least_change_taken_as_resolved": "17%"}}, "failed": {"Tauc gap, between like materials": "an error in a change of 29%, against a bar of 9% and 24% for predicting no change"}}, "atoms_in_the_cell": {"As": 8, "Se": 70, "Si": 24}, "density_g_per_cm3": 3.535, "youngs_modulus_gpa": 11.351, "mean_coordination": 2.549, "mean_bond_length_angstrom": 2.319, "formation_energy_ev_per_atom": -0.298, "bulk_modulus_gpa": 8.577, "shear_modulus_gpa": 4.436, "failures": [], "structure_from_the_learned_potential": {"cubic_cell_side_angstrom": 14.687, "positions_angstrom": {"As": [[8.171, 12.751, 4.373], [9.898, 0.465, 2.617], [6.924, 5.785, 3.169], [2.236, 5.45, 4.773], [4.437, 12.974, 5.225], [12.271, 9.804, 9.103], [8.906, 8.052, 1.931], [1.506, 14.64, 12.293]], "Se": [[10.283, 10.768, 13.802], [14.147, 13.094, 0.726], [12.915, 11.643, 7.683], [6.75, 3.459, 7.145], [10.597, 3.904, 7.27], [4.859, 9.742, 6.868], [4.122, 6.886, 12.376], [9.023, 1.486, 4.658], [4.288, 10.806, 13.066], [6.42, 5.482, 0.807], [0.575, 0.623, 5.692], [0.633, 6.728, 13.842], [1.271, 10.329, 5.854], [11.908, 1.837, 2.278], [3.586, 10.76, 9.704], [0.817, 8.95, 11.456], [2.867, 2.909, 6.976], [9.193, 4.989, 3.385], [10.3, 3.471, 13.75], [13.314, 8.087, 6.157], [13.529, 9.863, 2.648], [4.761, 3.361, 10.683], [10.198, 14.362, 13.612], [3.661, 14.199, 11.234], [8.841, 0.697, 8.303], [3.503, 13.734, 7.343], [4.627, 2.075, 0.556], [9.482, 10.356, 2.273], [11.527, 1.652, 10.221], [3.23, 13.679, 0.306], [0.519, 1.102, 10.386], [5.278, 6.276, 8.858], [1.281, 7.315, 3.527], [7.651, 12.316, 11.565], [7.214, 9.161, 9.743], [1.048, 1.557, 2.02], [0.838, 12.303, 11.992], [4.13, 0.506, 4.212], [13.486, 4.378, 0.753], [3.892, 9.165, 3.233], [5.266, 8.368, 4.887], [1.82, 3.182, 13.229], [6.648, 13.2, 6.16], [10.042, 7.145, 3.843], [0.148, 4.23, 4.659], [9.986, 12.757, 5.96], [10.096, 7.635, 11.412], [5.108, 10.948, 2.048], [8.349, 4.041, 10.187], [7.242, 1.31, 12.7], [1.536, 12.671, 3.431], [10.525, 8.531, 7.951], [8.221, 10.34, 4.325], [2.058, 6.693, 6.888], [1.727, 5.496, 10.249], [10.439, 7.259, 0.251], [5.74, 3.772, 3.79], [8.128, 1.611, 1.482], [14.091, 3.483, 8.163], [2.767, 4.82, 1.691], [12.229, 0.603, 6.672], [7.279, 9.018, 13.602], [13.377, 4.4, 11.668], [13.26, 1.122, 13.497], [7.236, 12.722, 0.304], [1.71, 10.029, 0.714], [12.533, 11.269, 4.259], [10.589, 11.166, 10.208], [1.544, 9.581, 9.339], [6.831, 10.577, 7.758]], "Si": [[0.001, 4.571, 13.514], [3.027, 12.033, 11.553], [9.994, 0.305, 6.357], [12.098, 2.372, 8.099], [1.369, 14.026, 1.585], [0.853, 8.096, 5.616], [9.063, 1.601, 14.075], [13.431, 2.111, 11.425], [1.889, 6.998, 11.946], [8.727, 2.99, 8.195], [3.981, 5.5, 10.555], [13.668, 10.339, 6.006], [4.919, 4.032, 1.689], [9.466, 9.22, 9.829], [8.03, 11.154, 13.529], [0.653, 2.793, 6.348], [12.139, 2.633, 0.154], [9.552, 8.637, 13.376], [2.466, 2.789, 0.695], [2.834, 0.793, 6.053], [7.988, 13.905, 13.155], [0.355, 11.388, 1.945], [6.286, 4.274, 9.229], [3.521, 11.403, 0.437]]}}, "structure_relaxed_by_dft": {"cubic_cell_side_angstrom": 14.728, "positions_angstrom": {"As": [[8.213, 12.71, 4.362], [9.96, 0.489, 2.663], [6.973, 5.685, 3.309], [2.211, 5.469, 4.766], [4.471, 12.924, 5.162], [12.303, 9.849, 9.117], [8.883, 8.044, 1.972], [1.506, 14.665, 12.395]], "Se": [[10.253, 10.797, 13.802], [14.233, 13.098, 0.697], [12.958, 11.703, 7.707], [6.844, 3.58, 7.122], [10.677, 3.933, 7.291], [4.894, 9.836, 6.885], [4.119, 6.909, 12.388], [9.083, 1.521, 4.687], [4.315, 10.832, 13.119], [6.305, 5.587, 0.962], [0.533, 0.596, 5.653], [0.595, 6.752, 13.828], [1.318, 10.356, 5.855], [11.938, 1.913, 2.308], [3.727, 10.78, 9.802], [0.866, 9.005, 11.457], [2.867, 2.842, 6.921], [9.254, 4.894, 3.248], [10.314, 3.485, 13.827], [13.351, 8.17, 6.199], [13.567, 9.901, 2.662], [4.791, 3.403, 10.657], [10.199, 14.41, 13.614], [3.691, 14.291, 11.369], [8.856, 0.747, 8.322], [3.439, 13.665, 7.242], [4.607, 2.124, 0.508], [9.582, 10.307, 2.376], [11.547, 1.692, 10.264], [3.29, 13.714, 0.35], [0.489, 1.049, 10.478], [5.326, 6.345, 8.887], [1.214, 7.321, 3.539], [7.627, 12.389, 11.594], [7.223, 9.29, 9.774], [1.051, 1.536, 2.008], [0.895, 12.33, 11.994], [4.102, 0.424, 4.156], [13.528, 4.396, 0.737], [3.917, 9.228, 3.282], [5.306, 8.434, 4.917], [1.805, 3.185, 13.239], [6.661, 13.262, 6.107], [10.062, 7.029, 3.824], [0.114, 4.242, 4.7], [10.009, 12.814, 5.988], [10.027, 7.656, 11.437], [5.204, 10.918, 2.019], [8.376, 4.036, 10.218], [7.236, 1.344, 12.792], [1.529, 12.698, 3.449], [10.537, 8.597, 7.961], [8.358, 10.306, 4.442], [2.089, 6.73, 6.876], [1.734, 5.532, 10.242], [10.403, 7.297, 0.243], [5.684, 3.677, 3.807], [8.164, 1.571, 1.508], [14.189, 3.401, 8.229], [2.681, 4.8, 1.698], [12.254, 0.597, 6.725], [7.242, 9.049, 13.643], [13.417, 4.393, 11.694], [13.251, 1.11, 13.554], [7.227, 12.755, 0.305], [1.781, 10.049, 0.747], [12.609, 11.334, 4.277], [10.618, 11.2, 10.233], [1.671, 9.705, 9.372], [6.859, 10.707, 7.792]], "Si": [[0.003, 4.585, 13.534], [3.101, 12.096, 11.605], [10.022, 0.317, 6.389], [12.153, 2.384, 8.14], [1.395, 14.045, 1.585], [0.846, 8.131, 5.635], [9.089, 1.598, 14.132], [13.45, 2.104, 11.483], [1.885, 7.025, 11.947], [8.786, 3.04, 8.206], [3.991, 5.54, 10.552], [13.751, 10.415, 6.031], [4.848, 4.04, 1.73], [9.473, 9.262, 9.847], [8.002, 11.187, 13.555], [0.641, 2.762, 6.341], [12.168, 2.652, 0.167], [9.513, 8.668, 13.407], [2.432, 2.781, 0.669], [2.799, 0.729, 5.986], [7.971, 13.954, 13.202], [0.382, 11.4, 1.953], [6.332, 4.334, 9.225], [3.585, 11.437, 0.466]]}}, "run_times": ["melt and quench on a learned NEP in LAMMPS, and an anneal on PET-MAD-S 1.6, 6 runs (98 to 102 atoms): 774 to 1,223 s each on 4 vCPUs (AMD EPYC, Intel Xeon).", "r²SCAN+rVV10 relaxation in VASP, 6 runs (98 to 102 atoms): 312 to 1,192 s each on 16 vCPUs (AMD EPYC, Intel Xeon).", "r²SCAN response to a field in VASP, 4 runs (98 to 102 atoms): 1,362 to 2,234 s each on 16 vCPUs (AMD EPYC, Intel Xeon).", "r²SCAN+rVV10 force constants in VASP, 4 runs (98 to 102 atoms): 637 to 851 s each on 16 vCPUs (AMD EPYC, Intel Xeon).", "r²SCAN+rVV10 elastic constants in VASP, 6 runs (98 to 102 atoms): 745 to 1,781 s each on 16 vCPUs (AMD EPYC).", "HSE06 levels in VASP, 4 runs (98 to 102 atoms): 131 to 209 s each on 16 vCPUs (AMD EPYC, Intel Xeon).", "r²SCAN optical spectrum in VASP, 4 runs (98 to 102 atoms): 433 to 992 s each on 16 vCPUs (AMD EPYC, Intel Xeon)."]}